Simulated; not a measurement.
{"formula": "NaPb2VF8", "space_group": "P-1", "property": "band gap", "method": {"name": "HSE06, without phonons or spin–orbit coupling, but for the values that name the coupling", "program": "dft", "known_error": "In our tests on 44 magnetic insulators of 3d metals, HSE06 missed the measured gap, mostly an edge of absorption, by 0.7 eV on average, and was usually too wide."}, "notes": ["Whether the gap is direct is judged in the zone of the magnetic cell, which is twice as large as the crystal's primitive cell and folds its bands.", "Excitations within a partly filled d shell can absorb light far below this gap.", "That is with the moments along c, and is only an estimate, since a magnet's band edges may be other states in the two methods.", "The remaining notes are on the crystal's structure and ground state.", "r²SCAN+U can choose the wrong magnetic order, or give one to a crystal that really has none."], "caution": "The crystal's structure or ground state is in some doubt; see the notes after the results.", "structure": {"cell": {"a": 4.395, "b": 5.567, "c": 7.284, "alpha": 87.2, "beta": 88.56, "gamma": 89.35}, "sites": [["Na", "1a", 0, 0, 0], ["Pb", "2i", 0.3669, 0.5037, 0.7498], ["V", "1b", 0, 0, 0.5], ["F", "2i", 0.2152, 0.235, 0.3223], ["F", "2i", 0.2288, 0.0545, 0.7159], ["F", "2i", 0.252, 0.728, 0.4406], ["F", "2i", 0.274, 0.6693, 0.0453]], "relaxed_in": "r²SCAN+U (U = 1 eV on V)", "starting_structure": "a calculated one from the Alexandria database"}, "values": {"band_gap_eV": 3.65, "gap_type": "indirect", "least_direct_gap_eV": 3.71, "band_gap_with_spin_orbit_eV": 3.64, "sizes_of_the_largest_moments_within_atomic_spheres_μB": {"V": 1.54}}, "ground_state": {"method": "r²SCAN+U", "program": "dft", "energy_above_hull_meV_per_atom": 48, "band_gap_eV": 1.92, "band_gap_with_spin_orbit_eV": 1.91, "magnetic_order": "antiferromagnetic"}, "notes_on_the_results": {"notes": ["The gap with spin–orbit coupling is HSE06's, less the 0.01 eV that the coupling takes from the gap in r²SCAN+U on this structure.", "The remaining notes are on the crystal's structure and ground state.", "The crystal's relaxation moved far from the starting structure.", "Against the structure on which the magnetic orders were first compared, the lowest one's relaxation strains the crystal by up to 2.9% and shifts atoms by up to 0.12 Å."]}, "run_times": {"this_property": ["HSE06 single point with band energies (24 atoms, 24 k-points, bands at 4 k-points, spin-polarised): 2.5 min on 16 vCPUs (Intel Xeon)."]}}